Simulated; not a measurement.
{"formula": "PtN2S2", "space_group": "C2/m", "property": "point defect", "of": {"defect": "Si on N's site"}, "method": {"name": "r²SCAN+rVV10 supercell at one k-point, searched from several starting structures in PBEsol, corrected for its size, and set against HSE06's band edges", "program": "VASP 6.6.1, with our DFT code for the band edges and the permittivity, and pydefect 0.10.1 for the correction", "known_error": "Twenty-four acceptors' levels were 0.26 eV from measured ones on average, and mostly too deep; formation energies were 0.5 eV off for Schottky and Frenkel pairs, nearly all in halides, and a like calculation of neutral oxygen vacancies was 0.8 eV off."}, "notes": ["Charges from +3 to −1 were calculated, in a supercell of 60 atoms whose images lie 10.6 Å apart. There, at one mean-value k-point, away from Γ, VASP relaxed 19 defect structures with PBEsol, and then, with r²SCAN+rVV10, the best at each charge that the defect held. A relaxation stops, often at its first step in the second functional, once it is predicted to gain under 4 meV more in the first or 8 meV in the second, and that gain is counted. One that runs out of steps may have up to 50 meV left. The size correction (after Kumagai and Oba) uses a static permittivity of 2.9 to 9.4 by axis.", "The remaining notes are on the crystal's structure and ground state.", "The gap in r²SCAN+rVV10 is typically 20 to 30% too narrow, by our tests."], "caution": "Some of these results are doubtful; see the notes after them.", "values": {"host_band_gap_eV": 2.67, "stable_charges": [1, 0, -1], "transition_levels": [{"charges": "+1/0", "above_valence_band_eV": 1.9, "below_conduction_band_eV": 0.77}, {"charges": "0/-1", "above_valence_band_eV": 2.12, "below_conduction_band_eV": 0.55}], "formation_energy_with_fermi_level_at_valence_band_top_eV": {"+3": 4.63, "+2": 4.68, "+1": 4.34, "0": 6.24, "-1": 8.35}, "formation_energy_with_fermi_level_in_mid_gap_eV": 5.67, "growth_for_these_energies": {"chemical_potentials_from_elements_at_0_K_eV": {"Si": -3.13, "N": 0.0}, "in_equilibrium_with": ["solid Si₃N₄ from the Materials Project"]}, "unpaired_electrons": {"+1": 0, "0": 1, "-1": 0}, "capture_of_a_carrier": {"charge_before": -1, "captures": "hole", "zero_phonon_line_eV": 2.12, "relaxation_energy_eV": 0.35, "mean_phonon_energy_meV": 34, "huang_rhys_factor": 10.4, "classical_barrier_to_nonradiative_capture_eV": 2.2, "emission_peak_if_radiative_eV": 1.76, "emission_width_at_300_K_eV": 0.34}}, "structure": {"cell": {"a": 6.117, "b": 3.528, "c": 9.237, "beta": 95.18}, "sites": [["Pt", "2a", 0, 0, 0], ["N", "4i", 0.0416, 0, 0.45], ["S", "4i", 0.3149, 0, 0.8651]], "relaxed_in": "r²SCAN+rVV10", "starting_structure": "a calculated one from the Alexandria database"}, "ground_state": {"method": "r²SCAN+rVV10", "program": "our DFT code", "energy_above_hull_meV_per_atom": 20, "magnetic_order": "none"}, "notes_on_the_results": {"notes": ["Aligned by the mean electrostatic potential, HSE06's valence-band top lies 0.37 eV below r²SCAN+rVV10's, and its conduction-band bottom 0.32 eV above r²SCAN+rVV10's, whose gap is 1.97 eV with the supercell's settings. These values leave out spin–orbit coupling, which narrows the ground state's gap by 0.05 eV. Unless it is said below, a deep level stays put while those edges move, so its depth changes by that edge's shift.", "At a charge of −1, it has 1 N at 1.61 Å, where N had 1 N at 1.09 Å, and lies 1.3 Å off the site, and one N atom has moved 2.5 Å off its site. At a charge of 0, with one unpaired electron and 69% of the atoms' spin on one Pt and one S, it has 1 N at 1.62 Å, where N had 1 N at 1.09 Å, and lies 1.1 Å off the site, and one N atom has moved 2.5 Å off its site. At a charge of +1, it has 1 N at 1.62 Å, where N had 1 N at 1.09 Å, and lies 0.8 Å off the site, and one N atom has moved 2.6 Å off its site.", "At a charge of +3 it or the atoms near it can rearrange, but the best such structure that was found misses being stable by 0.29 eV where it comes nearest: it has 2 N at 1.67 to 1.93 Å, where N had 1 N at 1.09 Å, and lies 1.8 Å off the site, and 3 N atoms have moved 1.9 to 2.5 Å off their sites.", "By these energies the crystal can't form from N₂ at 1000 K and 1 bar (−1.03 eV for N), so, of the growths that its competing phases allow, the one that needs the least of that gas is taken, whether or not it is the best. These energies put the crystal 2 meV per atom above its competing phases of other formulas, which is within the functional's error, so it is taken as level with them, which narrows the chemical potentials' range or fixes them.", "At a charge of −1 the defect can capture a hole from the valence-band top, which frees 2.12 eV. The atoms then move, by 4.3 amu^½ Å in mass-weighted distance, and give 0.35 eV to phonons, so the emission peaks at 1.76 eV. By the forces that set off that motion, the phonons' mean energy is 34 meV, and so the Huang–Rhys factor is 10. That makes the band 0.26 eV wide at half its height in the cold, and 0.34 eV at 300 K. The two states' parabolas cross 2.2 eV up, which is the classical barrier to capture without light. Any error in HSE06's gap passes into these energies. Stiff modes rule the phonons' mean energy, so the Huang–Rhys factor is a lower bound. In our tests in GaN, this method's emission peaks were 0.15 to 0.9 eV too low.", "At a charge of −1 at least one starting structure didn't settle, or rearranged the whole cell, and is left out.", "The size correction reaches 2.1 eV, so the energy at a charge of +3 is less sure. The charge 0 is stable by only 0.11 eV, which is within this method's error, so it may not be stable at all. Only the nearest neighbours are listed, so longer bonds may be left out. In such a compound of Pt, HSE06's gap may be too wide as well as too narrow, and the levels' depths err with it. The edges' error also passes into the formation energies of charged states, and of those with a shallow or localised carrier."]}, "run_times": {"this_property": ["Our DFT code, r²SCAN single point, 2 runs (5 atoms): 5 s (98 k-points) and 11 s (384 k-points) on 4 vCPUs (AMD EPYC).", "Our DFT code, r²SCAN single point with band energies, 3 runs (5 atoms, 98 k-points): from 5 s (bands at 15 k-points) to 8 s (bands at 165 k-points) on 4 vCPUs (AMD EPYC), summing to 19 s.", "Our DFT code, HSE06 single point with band energies (5 atoms, 98 k-points, bands at 10 k-points): 47 s on 16 vCPUs (AMD EPYC).", "Our DFT code, r²SCAN single point with band energies (5 atoms, 192 k-points, bands at 4 k-points): 6 s on 4 vCPUs (AMD EPYC).", "Our DFT code, r²SCAN DFPT Γ-point phonons, permittivity and Born charges with their ground state (5 atoms, 192 k-points, further k-points of its own for the field's response): 28 s on 16 vCPUs (AMD EPYC).", "pydefect, finite-size charge corrections, 31 runs: 2 to 3 s each on 4 vCPUs, summing to 71 s.", "Its runs, timed or not, include those on the perfect crystal, and any on an element, but not those behind its hull of competing phases."]}}